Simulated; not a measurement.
{"formula": "Mn2Ni5As3", "space_group": "Cmc2_1", "property": "orbital make-up of the electronic states", "method": {"name": "r²SCAN, with Löwdin's projections of the states", "program": "our DFT code", "known_error": "In our tests on 61 crystals, our DFT code and VASP agreed within 0.05 eV on a centre and 1 point on a share nine times in ten, but another choice of orbitals often changes a share by 10 to 60% of itself, and typically moves a centre by 0.1 eV, or by 0.3 for an early metal's d and 0.7 for a metal's p."}, "notes": ["Our DFT code projects the states on free atoms' orbitals, made orthogonal by Löwdin's method, and our own script averages over energy, so counts and shares are approximate.", "A shell's centre is the mean energy of the middle 80% of its filled states, over all its element's atoms, and its marks are the means around their 10% and 90% points. Its count includes its share of the bonds, so a formally empty shell has one too.", "Energies are from the Fermi level, and states are counted down to −12 eV, or −17 for As 4s and As 4p. A shell may have gaps between its marks, so its centre is a mean and needn't be a level. Weight in a distant band can pull a mark far out, and the centre too.", "Densities of states are of both spins, and are converged to about 5%, except beside narrow peaks and in dips. Those at the Fermi level are averaged over about 0.1 eV, so beside a steep edge they take in its tail.", "The rest of the states lies in shells that aren't named, such as most elements' outer s, or in no orbital, as between the atoms. Most metals' empty p shells aren't projected on, so their neighbours' counts and shares take in part of that weight.", "The remaining notes are on the crystal's structure and ground state.", "r²SCAN can give a metal moments that are too large, or that the real one lacks, and can choose the wrong order."], "structure": {"cell": {"a": 3.799, "b": 21.946, "c": 6.214}, "sites": [["Mn", "4a", 0, 0.0187, 0], ["Mn", "4a", 0, 0.3169, 0.1285], ["Ni", "4a", 0, 0.1061, 0.3836], ["Ni", "4a", 0, 0.2022, -0.0315], ["Ni", "4a", 0, 0.2243, 0.391], ["Ni", "4a", 0, 0.3809, 0.5125], ["Ni", "4a", 0, 0.4446, 0.1617], ["As", "4a", 0, 0.1127, 0.7628], ["As", "4a", 0, 0.2876, 0.6935], ["As", "4a", 0, 0.4544, 0.7848]], "relaxed_in": "r²SCAN", "starting_structure": "a calculated one from the Alexandria database"}, "values": {"filled_shells": {"Mn 3d": {"electrons_per_atom": 5.6, "centre_eV": -3.24, "lower_mark_eV": -5.1, "upper_mark_eV": -1.3}, "Ni 3d": {"electrons_per_atom": 8.9, "centre_eV": -2.19, "lower_mark_eV": -4.2, "upper_mark_eV": -0.9}, "As 4s": {"electrons_per_atom": 1.6, "centre_eV": -12.77, "lower_mark_eV": -13.7, "upper_mark_eV": -7.9}, "As 4p": {"electrons_per_atom": 4.0, "centre_eV": -5.25, "lower_mark_eV": -7.3, "upper_mark_eV": -1.7}}, "states_at_the_fermi_level_per_eV_per_atom": 0.52, "mean_states_per_eV_per_atom_in_ranges_from_the_fermi_level": {"−1.5 to 0 eV": 0.96, "−0.3 to 0 eV": 0.56, "0 to 0.3 eV": 0.48, "0 to 1.5 eV": 0.5}, "shares_at_the_fermi_level_percent": {"Ni 3d": 57, "As 4p": 19, "Mn 3d": 15, "As 4s": 2, "the rest": 8}, "states_at_the_fermi_level_per_eV_per_atom_of_its_element": {"Mn 3d": 0.39, "Ni 3d": 0.59, "As 4s": 0.04, "As 4p": 0.32}}, "ground_state": {"method": "r²SCAN", "program": "our DFT code", "energy_above_hull_meV_per_atom": 62, "magnetic_order": "ferromagnetic"}, "notes_on_the_results": {"notes": ["Within 1.5 eV of the Fermi level the density of states, per eV and atom and averaged over about 0.1 eV, is highest (2.14) at the lower end of that range. Within 1.5 eV of the Fermi level it is lowest (0.40) at +0.90 eV."]}, "run_times": {"this_property": ["Our DFT code, r²SCAN single point with density of states (20 atoms, 600 k-points, 3,564-point k-mesh for the density of states, spin-polarised): 11 min on 16 vCPUs (AMD EPYC)."]}}